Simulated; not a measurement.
{"formula": "K2InGaO4", "space_group": "I-4", "property": "band gap", "method": {"name": "HSE06, without phonons or spin–orbit coupling, but for the values that name the coupling", "program": "dft", "known_error": "In our tests on 31 oxides and halides of Zn, Cd, Ga, In, Ge, Sn or Sb, HSE06's gap was nearly always narrower than the measured one, by 0.55 eV on average."}, "structure": {"cell": {"a": 5.836, "c": 7.728}, "sites": [["K", "2a", 0, 0, 0], ["K", "2c", 0, 0.5, 0.25], ["In", "2b", 0, 0, 0.5], ["Ga", "2d", 0, 0.5, 0.75], ["O", "8g", 0.1487, 0.2686, 0.6301]], "relaxed_in": "r²SCAN", "starting_structure": "a calculated one from the Alexandria database"}, "values": {"band_gap_eV": 3.83, "gap_type": "direct", "valence_top_at": "Γ", "conduction_bottom_at": "Γ", "least_direct_gap_eV": 3.83, "band_gap_with_spin_orbit_eV": 3.83}, "ground_state": {"method": "r²SCAN", "program": "dft", "energy_above_hull_meV_per_atom": 58, "band_gap_eV": 2.84, "magnetic_order": "none"}, "notes_on_the_results": {"notes": ["Spin–orbit coupling doesn't change the gap in r²SCAN on this structure, and so is taken not to change HSE06's."]}, "run_times": {"this_property": ["HSE06 single point (8 atoms, 4×4×4 k-mesh): 5 s on 16 vCPUs (AMD EPYC).", "r²SCAN+SOC single point with band energies (8 atoms, 4×4×4 k-mesh, with a search for the band edges over many further k-points): 6 s on 16 vCPUs (AMD EPYC).", "Together these used 2.9 vCPU-minutes.", "Of these, the runs added for a study of the band edges with spin–orbit coupling (methods run: r²SCAN+SOC) used 96 vCPU-seconds.", "A calculation may also rest on runs that weren't added for it."]}}